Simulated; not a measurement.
{"formula": "Ba2Au4InGa3", "space_group": "P-4m2", "property": "electric field gradients and quadrupole couplings", "method": {"name": "r²SCAN", "program": "dft", "known_error": "These runs use's own PAW data, which differ from the ground state's."}, "notes": ["The gradients are for atoms at rest. Vzz is the tensor's principal value of largest size. A coupling is the size of eQVzz/h, for the isotope's tabulated quadrupole moment Q (Stone, IAEA, INDC(NDS)-0833, 2021). A site's number counts its element's sites in the structure's order.", "Spin–orbit coupling is left out, which can move the gradients at and beside Au and In. In our tests it moved some heavy elements' by next to nothing, and Bi's in Bi₂Se₃ by over half."], "caution": "Some of these results are doubtful; see the notes after them.", "values": {"sites": {"Ba": {"Vzz_1e21_V_per_m2": 2.06, "asymmetry": 0.15, "isotope": "137Ba", "quadrupole_coupling_size_MHz": 11.8, "highest_NQR_line_MHz": 5.9}, "Au1": {"Vzz_1e21_V_per_m2": 20.1, "asymmetry": 0.0, "Vzz_axis": "along c", "isotope": "197Au", "quadrupole_coupling_size_MHz": 266, "highest_NQR_line_MHz": 133}, "Au2": {"Vzz_1e21_V_per_m2": 19.4, "asymmetry": 0.0, "Vzz_axis": "along c", "isotope": "197Au", "quadrupole_coupling_size_MHz": 257, "highest_NQR_line_MHz": 129}, "Au3": {"Vzz_1e21_V_per_m2": -3.81, "asymmetry": 0.26, "Vzz_axis": "along c (towards a neighbouring Ga)", "isotope": "197Au", "quadrupole_coupling_size_MHz": 50.4, "highest_NQR_line_MHz": 25.5}, "In": {"Vzz_1e21_V_per_m2": -4.37, "asymmetry": 0.0, "isotope": "115In", "quadrupole_coupling_size_MHz": 81.6, "highest_NQR_line_MHz": 13.6}, "Ga1": {"Vzz_1e21_V_per_m2": -2.26, "asymmetry": 0.0, "isotope": "69Ga", "quadrupole_coupling_size_MHz": 9.35, "highest_NQR_line_MHz": 4.68}, "Ga2": {"Vzz_1e21_V_per_m2": -2.27, "asymmetry": 0.0, "isotope": "69Ga", "quadrupole_coupling_size_MHz": 9.39, "highest_NQR_line_MHz": 4.69}}}, "structure": {"cell": {"a": 4.742, "c": 10.523}, "sites": [["Ba", "2g", 0, 0.5, 0.244], ["Au", "1a", 0, 0, 0], ["Au", "1b", 0.5, 0.5, 0], ["Au", "2g", 0, 0.5, 0.6378], ["In", "1c", 0.5, 0.5, 0.5], ["Ga", "1d", 0, 0, 0.5], ["Ga", "2g", 0, 0.5, 0.8863]], "relaxed_in": "r²SCAN", "starting_structure": "a calculated one from the Alexandria database"}, "ground_state": {"method": "r²SCAN", "program": "dft", "energy_above_hull_meV_per_atom": 6, "magnetic_order": "none"}, "notes_on_the_results": {"notes": ["At Au3, a coarser mesh of k-points changes the gradient by 7%.", "By Löwdin's projections in the DFT code, Au1's d orbitals hold 9.62 electrons, and dxy + dx²−y² − (dxz + dyz)/2 − dz² is −0.02, with z along the axis of Vzz; Au2's d orbitals hold 9.62 electrons, and dxy + dx²−y² − (dxz + dyz)/2 − dz² is −0.02, with z along the axis of Vzz; Au3's d orbitals hold 9.59 electrons, and dxy + dx²−y² − (dxz + dyz)/2 − dz² is 0.00, with z along the axis of Vzz. These counts move charge from anions to cations, so they compare only between sites with like neighbours, and to about 0.03 electron. A positive imbalance makes Vzz more positive, but uneven p orbitals, which aren't counted, often outweigh it.", "The gradient at Au1, Au2 and Au3 is less sure than the known error says. Those of linear gold(I) were 11 to 38% too small, and those of square-planar gold(III) up to 1.9 mm/s off, most of all where the measured one is near zero.", "At Ba, In, Ga1 and Ga2, a coarser mesh of k-points may change the gradient by up to a quarter, or by 0.04 × 10²¹ V/m² where it is small."]}, "run_times": {"this_property": ["r²SCAN single point with electric field gradients (10 atoms, 1,620 k-points): 2.4 min on 4 vCPUs (Intel Xeon).", "r²SCAN single point with electric field gradients on a coarser k-mesh as a check (10 atoms, 768 k-points): 53 s on 4 vCPUs (Intel Xeon).", "r²SCAN single point (10 atoms, 384 k-points): 56 s on 4 vCPUs (AMD EPYC).", "Together these used 17 vCPU-minutes."]}}